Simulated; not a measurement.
{"formula": "In0.208Sc1.792O3", "space_group": "Ia-3", "property": "random alloy", "of": {"alloy": "(In1-xScx)2O3", "x": 0.896}, "method": {"name": "r²SCAN on a special quasirandom cell of 120 atoms, at 0 K and without the entropy of mixing; the gap is HSE06's without spin–orbit coupling, self-consistent on one k-point, plus what a dense mesh adds in the end members, and with degenerate band edges averaged", "program": "The DFT code, and icet 4.0 for the arrangement"}, "notes": ["In our tests two codes' mixing energies differed by up to 1.3 meV per atom, which here would be 0.03 eV in the interaction parameter.", "The distances are means over each shared site's 6 nearest atoms.", "In is spread evenly over 2 kinds of site, though real atoms may prefer one.", "The formation energy is relative to hcp Sc (ferromagnetic in r²SCAN, unlike the real metal; the moments lower it by about 40 meV per atom), tetragonal In and O₂ molecules.", "Our list of phases has no other structure of this formula, so none was compared."], "caution": "Some of these results are doubtful; see the notes after them.", "values": {"band_gap_eV": 5.63, "band_gap_with_spin_orbit_eV": 5.62, "gap_type": null, "valence_top_at": "Γ", "conduction_bottom_at": "Γ", "bowing_at_this_x_eV": null, "end_members_gaps_in_this_structure_eV": {"In2O3": 2.6, "Sc2O3": 5.69}, "mixing_energy_meV_per_atom": 9.8, "interaction_parameter_eV_per_shared_site": 0.262, "formation_energy_eV_per_atom": -3.639, "density_g_per_cm3": 4.21, "volume_Å3_per_atom": 12.03, "volume_above_vegards_law_percent": 0.1, "mean_nearest_neighbour_distances_Å": {"In–O": 2.17, "Sc–O": 2.12}}, "structure": {"cell": {"a": 9.873}, "sites": [[{"In": 0.104, "Sc": 0.896}, "8a", 0, 0, 0], [{"In": 0.104, "Sc": 0.896}, "24d", 0.2855, 0, 0.25], ["O", "48e", 0.0954, 0.1415, 0.6311]], "relaxed_in": "r²SCAN", "starting_structure": "one between the relaxed In2O3 and Sc2O3, both begun in the structure of In2O3, which is a measured one from the Crystallography Open Database"}, "ground_state": {"method": "r²SCAN", "program": "dft", "energy_above_hull_meV_per_atom": 10}, "notes_on_the_results": {"notes": ["The gap lies 0.3 eV above the line between the end members', and may be too wide by about as much, since so small a cell lacks the larger clusters that would narrow it. The rise could instead come from a band edge that is a different state in each end member.", "The direct and indirect gaps are too close to tell which is the smaller.", "The bowing has no value, since the gap is in doubt. Taken as they stand, the gaps would give −2.76 eV.", "The structure is the supercell's average, in In2O3's symmetry, and the atoms lie up to 0.08 Å from its sites. A learned potential took the relaxation's first steps, and DFT finished it."], "on_the_method": {"known_error": "In our tests on crystals other than halides to which it gave 4 to 6 eV, HSE06 missed 14 measured band gaps by 0.4 eV on average, nearly always too narrow, and 28 edges of absorption by as much, either way."}}, "run_times": {"this_property": ["The learned potential PET-MAD, first guess at the structure, which DFT may not use, 2 runs (40 atoms): 12 to 16 s each on 4 vCPUs (Intel Xeon).", "r²SCAN single point, 4 runs (40 atoms): from 11 s (24 k-points) to 43 s (3×3×3 k-mesh, spin-polarised) on 4 vCPUs, summing to 1.8 min.", "r²SCAN single point (40 atoms, 5×5×5 k-mesh): 3 s on one H100 GPU.", "r²SCAN single point, 2 runs (40 atoms): 9 s (5×5×5 k-mesh) and 25 s (3×3×3 k-mesh, spin-polarised) on 16 vCPUs.", "r²SCAN relaxation (40 atoms, 3×3×3 k-mesh, 6 steps): 6 s on one H100 GPU.", "r²SCAN relaxation, 4 runs: from 10 s (40 atoms, 3×3×3 k-mesh, 2 steps) to 4.7 min (120 atoms, 2×2×2 k-mesh, 4 steps) on 16 vCPUs (AMD EPYC), summing to 5.4 min.", "r²SCAN single point with band energies (40 atoms, 3×3×3 k-mesh, bands at 25 k-points): 3 s on one H100 GPU.", "r²SCAN single point with band energies, 4 runs (40 atoms): from 10 s (3×3×3 k-mesh, bands at 2 k-points) to 2.5 min (3 k-points, bands at 3 k-points) on 4 vCPUs, summing to 3.6 min.", "r²SCAN single point with band energies, 2 runs: 13 s (40 atoms, 3×3×3 k-mesh, bands at 25 k-points) and 5.6 min (120 atoms, 1 k-point, bands at 14 k-points) on 16 vCPUs.", "The learned potential PET-MAD, relaxations of the shaken end members, with the choice of their supercell (120 atoms): 47 s on 4 vCPUs (Intel Xeon).", "HSE06 single point with band energies (40 atoms, 3×3×3 k-mesh, bands at 3 k-points): 6.0 min on 32 vCPUs (Intel Xeon).", "HSE06 single point with band energies, 3 runs (40 atoms, bands at 3 k-points): from 1.7 min (3 k-points) to 2.5 min (3×3×3 k-mesh) on 16 vCPUs (Intel Xeon), summing to 6.1 min.", "icet and the learned potential PET-MAD, search for a special quasirandom structure, and its relaxation to start DFT from (120 atoms): 37 s on 4 vCPUs (Intel Xeon).", "r²SCAN+SOC single point with band energies, 2 runs (40 atoms, 3 k-points, bands at 3 k-points): 5.1 to 5.8 min each on 4 vCPUs (Intel Xeon).", "HSE06 single point with unfolded bands, 2 runs (120 atoms, 1 k-point): 13 min (bands at 2 k-points) and 23 min (bands at 1 k-point) on 16 vCPUs.", "Together these used 19 vCPU-hours and 11 s of an H100.", "Its runs, timed or not, include those on its pure end members."]}}